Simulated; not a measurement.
{"formula": "Ba2LaSbO6", "space_group": "C2/m", "property": "dielectric response", "method": {"name": "r²SCAN perturbation theory, at 0 K", "program": "dft", "known_error": "In our tests against measurements, in r²SCAN, electronic permittivities of main-group and closed-shell compounds were typically 4% too high (65 crystals), and static ones from 20 to 40 were 16% off (20, mostly measured at room temperature)."}, "notes": ["The indices and the reflectance, at normal incidence, hold well below the gap and above the vibrations, and the polarisability is by Clausius and Mossotti's relation. A single permittivity is a mean over directions, and the single index and the reflectance follow from the mean electronic permittivity. The principal indices are listed lowest first, and the birefringence is their spread.", "Tensors have x along a and y in the plane of a and b, and a Born tensor is that of the atom at its site's listed position, with a row for each direction of the field. An element's sites are numbered in the structure's order.", "The listed frequencies are harmonic, at Γ and transverse, with each degenerate set given once. Stability away from Γ wasn't calculated.", "The values leave out spin–orbit coupling.", "The remaining notes are on the crystal's structure and ground state.", "The gap in r²SCAN is typically 20 to 30% too narrow, by our tests."], "structure": {"cell": {"a": 10.554, "b": 6.095, "c": 6.152, "beta": 125.24}, "sites": [["Ba", "4i", 0.2481, 0, 0.7441], ["La", "2a", 0, 0, 0], ["Sb", "2d", 0, 0.5, 0.5], ["O", "4i", 0.2721, 0, 0.2139], ["O", "8j", 0.0312, 0.2689, 0.3045]], "relaxed_in": "r²SCAN", "starting_structure": "a calculated one from the Materials Project"}, "values": {"static_permittivity": 21.9, "electronic_permittivity": 4.01, "ionic_permittivity": 17.9, "refractive_index": 2.0, "principal_refractive_indices": [1.996, 1.998, 2.015], "birefringence": 0.02, "reflectance_below_the_gap": 0.112, "electronic_polarisability_Å3_per_formula_unit": 19.3, "static_permittivity_tensor": [[21.1, 0, 0.9], [0, 24.4, 0], [0.9, 0, 20.3]], "electronic_permittivity_tensor": [[4.0, 0, -0.03], [0, 3.99, 0], [-0.03, 0, 4.05]], "born_charges_e": [{"site": "Ba", "mean": 2.69, "tensor": [[2.65, 0, -0.09], [0, 2.67, 0], [-0.07, 0, 2.74]]}, {"site": "La", "mean": 4.37, "tensor": [[4.34, 0, -0.19], [0, 4.27, 0], [0.14, 0, 4.5]]}, {"site": "Sb", "mean": 5.05, "tensor": [[5.08, 0, 0.15], [0, 5.07, 0], [-0.12, 0, 5.0]]}, {"site": "O1", "mean": -2.46, "tensor": [[-2.93, 0, -0.65], [0, -1.89, 0], [-0.7, 0, -2.57]]}, {"site": "O2", "mean": -2.47, "tensor": [[-2.22, 0.46, 0.38], [0.43, -2.72, -0.62], [0.38, -0.58, -2.46]]}], "infrared_active_frequencies_cm-1": [97, 104, 116, 176, 177, 185, 218, 232, 262, 319, 322, 328, 571, 574, 580], "permittivity_that_each_adds": [3.76, 2.74, 1.92, 1.96, 1.78, 2.05, 0.03, 0.1, 0.05, 0.76, 0.83, 0.91, 0.34, 0.36, 0.33], "other_optical_frequencies_cm-1": [41, 56, 96, 96, 102, 159, 356, 361, 369, 525, 528, 721], "highest_polar_longitudinal_frequency_cm-1": 683}, "measured": ["Measured on Ba2LaSbO6 (R-3): static permittivity 15.8 (polycrystal, resonant modes of a filled microwave cavity)."], "ground_state": {"method": "r²SCAN", "program": "dft", "energy_above_hull_meV_per_atom": 0, "magnetic_order": "none"}, "notes_on_the_results": {"notes": ["Of the 17.9 that the ions add to the mean permittivity, 3.76 comes from the vibration at 97 cm⁻¹ (kinetic energy 55% Ba, 21% O and 15% Sb), 2.74 from that at 104 cm⁻¹ (55% Ba, 18% O, 15% Sb and 11% La) and 2.05 from that at 185 cm⁻¹ (61% La, 28% O and 11% Sb). The polar vibrations' mean frequency, weighted by what each adds and taken over inverse squares, is 133 cm⁻¹.", "The lowest optical vibration's kinetic energy is 98% O, and the highest one's 100% O.", "The structure's symmetry forbids piezoelectricity.", "The remaining notes are on the crystal's structure and ground state.", "The crystal's relaxation began in space group P2_1/c with 20 atoms in the primitive cell, and ended within 0.03 Å of the higher symmetry of space group C2/m."]}, "run_times": {"this_property": ["r²SCAN DFPT Γ-point phonons, permittivity and Born charges with their ground state (10 atoms, 60 k-points, further k-points of its own for the field's response): 18 s on 16 vCPUs (AMD EPYC)."]}}